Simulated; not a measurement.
{"formula": "Sr3CaHf4O12", "space_group": "Pm", "property": "point defect", "of": {"defect": "F on O's site", "site": ["O", "1b", 0.0655, 0.5, 0.5124]}, "method": {"name": "HSE06 supercell at one k-point, with the atoms held where r²SCAN left them after a search in PBEsol, and corrected for its size", "program": "VASP 6.6.1, with our DFT code for the band gap and the permittivities, and pydefect 0.10.1 for the correction"}, "notes": ["Only the nearest neighbours are listed, so longer bonds may be left out.", "The remaining notes are on the crystal's structure and ground state.", "The gap in r²SCAN is typically 20 to 30% too narrow, by our tests."], "caution": "Some of these results are doubtful; see the notes after them.", "structure": {"cell": {"a": 5.718, "b": 8.121, "c": 5.782, "beta": 90.16}, "sites": [["Sr", "1a", 0, 0, 0], ["Sr", "1a", 0.4846, 0, 0.507], ["Sr", "1b", 0.4981, 0.5, 0.4436], ["Ca", "1b", 0.9856, 0.5, 0.9306], ["Hf", "2c", 0.4928, 0.2525, 0.9738], ["Hf", "2c", 0.9938, 0.2519, 0.4712], ["O", "1a", 0.5635, 0, 0.9655], ["O", "1a", 0.9202, 0, 0.4485], ["O", "1b", 0.0655, 0.5, 0.5124], ["O", "1b", 0.3994, 0.5, 0.9856], ["O", "2c", 0.2092, 0.2093, 0.757], ["O", "2c", 0.2846, 0.2158, 0.2631], ["O", "2c", 0.7085, 0.2872, 0.6882], ["O", "2c", 0.7877, 0.3009, 0.1794]], "relaxed_in": "r²SCAN", "starting_structure": "a calculated one from the Materials Project"}, "values": {"host_band_gap_eV": 5.91, "stable_charges": [1, 0], "transition_levels": [{"charges": "+1/0", "above_valence_band_eV": 5.9, "below_conduction_band_eV": 0.01, "kind": "shallow donor"}]}, "ground_state": {"method": "r²SCAN", "program": "our DFT code", "energy_above_hull_meV_per_atom": 8, "magnetic_order": "none"}, "notes_on_the_results": {"notes": ["Charges from +1 to −1 were calculated, in a supercell of 80 atoms whose images lie 11.4 Å apart. There, at one mean-value k-point, away from Γ, VASP relaxed 13 defect structures with PBEsol, and then, with r²SCAN, the best at each charge that the defect held. A relaxation stops, often at its first step in the second functional, once it is predicted to gain under 4 meV more in the first or 8 meV in the second, and that gain is counted. One that runs out of steps may have up to 50 meV left. The size correction (after Kumagai and Oba) uses a static permittivity of 26 to 33 by axis. Of three sites it is on the one that is lowest at a charge of +1, by 0.03 and 0.04 eV in PBEsol. Its other charges were started only there, and on another site its levels may differ. Of the eight sites that O has, only three were calculated.", "VASP then ran HSE06 on three of the defect's structures and on the perfect cell, with the atoms held. Those are the states that were stable in r²SCAN or might become so, and the hybrid hasn't tested any other charge. The valence-band top is the perfect cell's highest level, moved by r²SCAN's step from its k-point to the true top, and the gap of 5.9 eV is HSE06's by our DFT code. These values leave out spin–orbit coupling, which narrows the ground state's gap by 0.09 eV.", "As the Fermi level rises through the gap, the defect's charge goes from +1 to 0. (+1/0) is shallow: no deeper state of its electron was found, and a hydrogen-like model with a calculated band mass of 0.69 free-electron masses binds it by roughly 0.011 eV. No negative state was found to be stable in the gap (though the crossing (+1/−1) lies only 0.07 eV inside the conduction band).", "Counting from the valence-band top, the study from r²SCAN's energies, in the same gap, has (+1/0) shallow, about 0.011 eV from the conduction-band bottom by a hydrogen-like model.", "At a charge of +1, it has 2 Hf at 2.21 Å, 1 Sr at 2.54 Å and 1 Ca at 2.61 Å, where O had 2 Hf at 2.07 Å, 1 Ca at 2.46 Å and 1 Sr at 2.51 Å.", "In HSE06 some of the charge is in a band at a charge of 0, so that state is left out.", "These further numbers aren't settled. A state at a charge of 0 isn't counted, since some of the charge is in a band. If it is counted, then by HSE06's own states, at +1, 0 and −1, (+1/0) lies 0.19 eV inside the conduction band. The energy of so spread an electron depends on the cell. At its one k-point, the perfect crystal's lowest empty level lies 0.39 eV above the conduction-band bottom, and the electron gains up to 0.12 eV by exchange with itself.", "A shallow level's depth isn't the hybrid's own, since the model takes its mass and permittivity from the study in r²SCAN. HSE06 often makes so wide a gap too narrow, by a few tenths of an eV or, in the widest, by over 2 eV, so levels may lie further from one edge or both than is given, and one just inside the true gap may be missed."], "on_the_method": {"known_error": "Twenty donors' levels were 0.13 eV from measured ones on average, but the eight deeper than 0.1 eV were 0.3 off and the worst 1.2."}}, "run_times": {"this_property": ["Our DFT code, r²SCAN single point (20 atoms, 36 k-points): 29 s on 4 vCPUs (Intel Xeon).", "Our DFT code, HSE06 single point with band energies (20 atoms, 24 k-points, bands at 1 k-point): 89 s on 16 vCPUs (Intel Xeon).", "Our DFT code, r²SCAN single point with band energies (20 atoms, 64 k-points, bands at 4 k-points): 43 s on 4 vCPUs (Intel Xeon).", "Our DFT code, r²SCAN DFPT Γ-point phonons, permittivity and Born charges with their ground state (20 atoms, 36 k-points, further k-points of its own for the field's response): 1.8 min on 16 vCPUs (Intel Xeon).", "pydefect, finite-size charge corrections, 17 runs: 1 to 3 s each on 4 vCPUs, summing to 33 s.", "Its runs, timed or not, include those on the perfect crystal, and the semilocal search for the defect's structures."]}}